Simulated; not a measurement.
{"formula": "CaBeOsO5", "space_group": "C2/c", "property": "Mössbauer parameters", "of": {"nucleus": "189Os"}, "method": {"name": "r²SCAN", "program": "dft", "known_error": "These runs use the DFT code's usual PAW data, as the ground state did."}, "notes": ["The parameters are for atoms at rest. Velocities are for the γ ray of 36.2 keV. The coupling is eQVzz, for the ground level's tabulated quadrupole moment Q of +860 mb (Stone, IAEA, INDC(NDS)-0833, 2021).", "The hyperfine field rests on the calculated magnetic order, leaves out its orbital and dipolar parts, which can be as large, and isn't given as a value. It has hardly been tested at this nucleus, and may be several times off.", "The isomer shift is against a source of ¹⁸⁹Ir, from the density at the nucleus by a straight line that is fitted to the measured shifts of 5 sites. So few sites, none of them in an alloy, make the known error itself unsure, and three of them are complex ions, which we calculated in salts of our own choice. We haven't compared this nucleus's calculated couplings with measured ones.", "Spin–orbit coupling is left out, which can move the gradients at and beside Os. In our tests it moved some heavy elements' by next to nothing, and Bi's in Bi₂Se₃ by over half.", "The gradients are those of the magnetic state, whose order, uneven filling of the orbitals or slight distortion can give a site a gradient or an asymmetry that the structure's symmetry forbids.", "The gradient at Os depends on how its open d shell is filled, which spin–orbit coupling, left out here, can change. In our tests on four salts of Fe with nearly degenerate d orbitals, the splittings were mostly 1.6 to 3 times too large.", "Where the asymmetry is near 1, the signs and Vzz's axis say little.", "The remaining notes are on the crystal's structure and ground state.", "Without a U, r²SCAN can turn an insulating oxide or halide with moments into a metal.", "The magnetic orders were compared without spin–orbit coupling, which is strong on Os, and can change which is lowest.", "r²SCAN can give a metal moments that are too large, or that the real one lacks, and can choose the wrong order."], "caution": "The crystal's structure or ground state is in some doubt; see the notes after the results.", "values": {"sites": {"Os": {"isomer_shift_mm_per_s": -0.95, "quadrupole_coupling_mm_per_s": 7.6, "Vzz_1e21_V_per_m2": 10.7, "asymmetry": 0.85, "Vzz_axis": "at 46° to its shortest bond (to O)", "contact_hyperfine_field_T": null}}}, "structure": {"cell": {"a": 6.417, "b": 8.569, "c": 7.107, "beta": 114.65}, "sites": [["Ca", "4e", 0, 0.3393, 0.25], ["Be", "4e", 0, 0.69, 0.25], ["Os", "4a", 0, 0, 0], ["O", "4e", 0, 0.0737, 0.25], ["O", "8f", 0.1006, 0.2057, 0.6147], ["O", "8f", 0.1924, 0.4339, 0.9101]], "relaxed_in": "r²SCAN", "starting_structure": "a calculated one from the Alexandria database"}, "ground_state": {"method": "r²SCAN", "program": "dft", "energy_above_hull_meV_per_atom": 37, "magnetic_order": "antiferromagnetic", "kind_of_order_is_decided_in_this_method": false}, "notes_on_the_results": {"notes": ["At Os the calculation gives a contact hyperfine field of size 70.4 T.", "By Löwdin's projections in the DFT code, Os's d orbitals hold 5.58 electrons, and dxy + dx²−y² − (dxz + dyz)/2 − dz² is +0.09, with z along the axis of Vzz. These counts move charge from anions to cations, so they compare only between sites with like neighbours, and to about 0.03 electron. A positive imbalance makes Vzz more positive, but uneven p orbitals, which aren't counted, often outweigh it.", "The remaining notes are on the crystal's structure and ground state.", "The magnetic order is undecided, since the lowest states are too close to rank with confidence.", "In its magnetic order, a distortion shifts atoms by up to 0.02 Å, which is averaged out in the structure that is given."]}, "run_times": {"this_property": ["r²SCAN single point with electric field gradients (32 atoms, 288 k-points, spin-polarised): 2.3 min on 16 vCPUs (Intel Xeon).", "r²SCAN single point with electric field gradients on a coarser k-mesh as a check (32 atoms, 147 k-points, spin-polarised): 58 s on 16 vCPUs (Intel Xeon).", "r²SCAN single point (32 atoms, 288 k-points, spin-polarised): 2.5 min on 16 vCPUs (Intel Xeon).", "Together these used 93 vCPU-minutes."]}}